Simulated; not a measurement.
{"formula": "La6CoRu", "space_group": "R-3", "property": "magnetic ground state among collinear orders", "method": {"name": "r²SCAN", "program": "dft", "known_error": "On metals of V to Ni other than oxides and halides in our tests, it told rightly whether a magnet has a net moment or is an antiferromagnet in 82 of 96, made strong magnets' net moments 14% too large on average, and gave moments to 13 of 22 that have no magnetic order. Its competing phases and elements may have used any of our builds. Put on one zero, their energies agreed within 0.13 meV per atom in nine of ten, but about one magnetic run in fifty ended in another state."}, "notes": ["r²SCAN puts the magnetic metals Cr, Fe and Co too low in energy beside many of their compounds, so one that has been made can seem unstable, most of all where that element is among its competing phases."], "values": {"magnetic_order": "none", "kind_of_order_is_decided_in_this_method": true, "net_moment_μB_per_formula_unit": 0.0}, "structure": {"cell": {"a": 6.856, "c": 19.859}, "sites": [["La", "18f", 0.0036, 0.3294, 0.0826], ["Co", "3a", 0, 0, 0], ["Ru", "3b", 0, 0, 0.5]], "relaxed_in": "r²SCAN", "starting_structure": "a calculated one from the Alexandria database"}, "ground_state": {"method": "r²SCAN", "program": "dft", "energy_above_hull_meV_per_atom": 79}, "notes_on_the_results": {"notes": ["No lower state came from starting with parallel or opposed spins."]}}